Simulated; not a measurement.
{"formula": "CaZrSi2O7", "space_group": "C2", "property": "second-order optical susceptibility", "method": {"name": "r²SCAN perturbation theory to third order, for the electrons at low frequency with the ions held", "program": "The DFT code, with our own scripts for the figures over directions", "known_error": "In our tests on 17 crystals with gaps over 1.5 eV in r²SCAN, a main entry was typically 15% from the one measured with infrared light and at worst 3 times it, in NaNO₂, and small entries were far rougher."}, "notes": ["The response has local fields but no excitons, and keeps r²SCAN's own gap, which is about 5.4 eV on its k-mesh, though a mesh can miss the band edges.", "d is half of χ⁽²⁾, in Voigt's notation with x along a, y along b and z normal to both. Symmetry, and Kleinman's at low frequency, gives the entries that aren't listed, and all change sign in the inverted crystal.", "A powder's d is Kurtz and Perry's root mean square over orientations, which ignores phase matching. The largest d is a size, without its sign.", "Miller's ratio is the powder's d over the cube of the mean linear susceptibility.", "The remaining notes are on the crystal's structure and ground state.", "The gap in r²SCAN is typically 20 to 30% too narrow, by our tests."], "structure": {"cell": {"a": 6.855, "b": 8.675, "c": 4.69, "beta": 101.52}, "sites": [["Ca", "2a", 0, 0, 0], ["Zr", "2a", 0, 0.6084, 0], ["Si", "4c", 0.2132, 0.2858, 0.4186], ["O", "2b", 0, 0.2338, 0.5], ["O", "4c", 0.1247, 0.7929, 0.2802], ["O", "4c", 0.1909, 0.4469, 0.2366], ["O", "4c", 0.235, 0.6464, 0.7872]], "relaxed_in": "r²SCAN", "starting_structure": "a measured one from the Crystallography Open Database"}, "values": {"powder_d_pm_per_V": 1.3, "largest_d_with_pump_and_harmonic_polarised_alike_pm_per_V": 1.88, "light_polarised_for_that_d": "at θ = 47° from z and φ = 135° from x", "d_pm_per_V": {"d22": -1.36, "d14": -1.29, "d23": 0.83, "d16": 0.14}, "refractive_indices_for_light_polarised": {"at θ = 17° from z and φ = 180° from x": 1.753, "along b": 1.79, "at θ = 73° from z and φ = 0° from x": 1.799}, "miller_ratio_pm_per_V": 0.127}, "measured": ["Measured: refractive index 1.736 (gittinsite, at 589 nm)."], "ground_state": {"method": "r²SCAN", "program": "dft", "energy_above_hull_meV_per_atom": 9, "magnetic_order": "none"}, "run_times": {"this_property": ["r²SCAN DFPT Raman tensors and χ⁽²⁾ with their ground state (11 atoms, 36 k-points, 4×4×4 k-mesh for the density and further k-points of its own for the field's response): 36 s on 16 vCPUs (AMD EPYC)."]}}